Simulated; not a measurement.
{"series": "Ions by the loss of Et from SnHₙEt, in the gas", "what_changes": "the number of H ligands, n", "about": "These values are gathered from the members' own records, and the series may have further members that aren't given here. A pair of members is compared in the methods that have both. The methods disagree on it if two put it in opposite orders, each by more than any stated margin, and it's otherwise too close to tell if one is within that margin. Signs are counted likewise. A percentage is null where the mean size is within the margin. Agreement between methods doesn't show that they're right.", "quantities": [{"quantity": "the threshold at 0 K of dissociative attachment, with the electron on what is lost, in eV", "methods_and_checks": ["A threshold is the least energy that an electron has to bring for the parts at rest, with no barrier or resonance calculated, and a negative one means that the step gives out energy. Single points in PySCF, in a triple-zeta basis with diffuse functions (quadruple zeta for CCSD(T)), on ωB97X-D3(BJ) structures, with a shared spin–orbit shift and, unless the value is vertical, zero-point energy. A member may never have been made. Each ion has the lowest form that any start reached. Other isomers weren't searched for, and may lie lower. Thresholds of attachment aren't checked against measurements."], "members": [{"member": "e⁻ + SnEt → Sn + C2H5⁻", "note": "One determinant may give only part of the spin–orbit lowering of the free Sn, so thresholds that produce it may be too high.", "ωB97M-V": 2.28, "PBE0-D3(BJ)": 2.39, "r²SCAN-D4": 2.31, "B2GP-PLYP-D3(BJ)": 2.37, "CCSD(T)": 2.26}, {"member": "e⁻ + SnHEt → SnH + C2H5⁻", "ωB97M-V": 2.34, "PBE0-D3(BJ)": 2.43, "r²SCAN-D4": 2.33, "B2GP-PLYP-D3(BJ)": 2.44, "CCSD(T)": 2.36}, {"member": "e⁻ + SnH2Et → SnH2 + C2H5⁻", "ωB97M-V": 1.79, "PBE0-D3(BJ)": 1.95, "r²SCAN-D4": 1.94, "B2GP-PLYP-D3(BJ)": 1.86, "CCSD(T)": 1.77}, {"member": "e⁻ + SnH3Et → SnH3 + C2H5⁻", "ωB97M-V": 2.97, "PBE0-D3(BJ)": 3.02, "r²SCAN-D4": 2.88, "B2GP-PLYP-D3(BJ)": 3.06, "CCSD(T)": 2.99}], "agreement": {"margin": 0.05, "all methods": {"on_each_member's_sign": {"agree": 4, "disagree": 0}, "on_each_pair's_order": {"agree": 5, "disagree": 0, "too_close_to_tell": 1}}, "PBE0-D3(BJ) against ωB97M-V": {"on_each_member's_sign": {"agree": 4, "disagree": 0}, "on_each_pair's_order": {"agree": 5, "disagree": 0, "too_close_to_tell": 1}, "mean_difference": 0.103, "mean_absolute_difference_as_percent_of_the_mean_size": 4.4, "mean_absolute_difference_in_changes_between_members_as_percent_of_their_mean_size": 9.7}, "r²SCAN-D4 against ωB97M-V": {"on_each_member's_sign": {"agree": 4, "disagree": 0}, "on_each_pair's_order": {"agree": 5, "disagree": 0, "too_close_to_tell": 1}, "mean_difference": 0.02, "mean_absolute_difference_as_percent_of_the_mean_size": 3.0, "mean_absolute_difference_in_changes_between_members_as_percent_of_their_mean_size": 21.1}, "B2GP-PLYP-D3(BJ) against ωB97M-V": {"on_each_member's_sign": {"agree": 4, "disagree": 0}, "on_each_pair's_order": {"agree": 6, "disagree": 0}, "mean_difference": 0.0875, "mean_absolute_difference_as_percent_of_the_mean_size": 3.7, "mean_absolute_difference_in_changes_between_members_as_percent_of_their_mean_size": 2.5}, "CCSD(T) against ωB97M-V": {"on_each_member's_sign": {"agree": 4, "disagree": 0}, "on_each_pair's_order": {"agree": 6, "disagree": 0}, "mean_difference": 0.0, "mean_absolute_difference_as_percent_of_the_mean_size": 0.9, "mean_absolute_difference_in_changes_between_members_as_percent_of_their_mean_size": 4.4}}}, {"quantity": "the threshold at 0 K of dissociative ionisation, in eV", "methods_and_checks": ["A threshold is the least energy that an electron has to bring for the parts at rest, with no barrier or resonance calculated, and a negative one means that the step gives out energy. Single points in PySCF, in a triple-zeta basis with diffuse functions (quadruple zeta for CCSD(T)), on ωB97X-D3(BJ) structures, with a shared spin–orbit shift and, unless the value is vertical, zero-point energy. A member may never have been made. Each ion has the lowest form that any start reached. Other isomers weren't searched for, and may lie lower. The check that follows covers only the members that are marked as within it. On 16 measured thresholds of dissociative ionisation (of halomethanes, three hydrides and three carbonyls), ωB97M-V is off by a mean of 0.25 eV (2.1%), which passes the limit of 3% that was set beforehand, as do its trends."], "members": [{"member": "e⁻ + SnEt → Sn⁺ + C2H5 + 2 e⁻", "ωB97M-V": 9.08, "PBE0-D3(BJ)": 9.15, "r²SCAN-D4": 9.13, "B2GP-PLYP-D3(BJ)": 9.09, "CCSD(T)": 9.17}, {"member": "e⁻ + SnHEt → SnH⁺ + C2H5 + 2 e⁻", "ωB97M-V": 9.37, "PBE0-D3(BJ)": 9.39, "r²SCAN-D4": 9.36, "B2GP-PLYP-D3(BJ)": 9.36, "CCSD(T)": 9.44}, {"member": "e⁻ + SnH2Et → SnH2⁺ (as loosely held pieces) + C2H5 + 2 e⁻", "note": "SnH2⁺ has 2 stretched or broken Sn–H bonds (2.47 Å) and 1 new H–H contact at a bonding distance (0.76 Å). Without the long bonds, its pieces are Sn (Hirshfeld charge +0.86) and H2 (Hirshfeld charge +0.14). So this value isn't comparable with an intact ion's.", "ωB97M-V": 9.26, "PBE0-D3(BJ)": 9.31, "r²SCAN-D4": 9.32, "B2GP-PLYP-D3(BJ)": 9.14, "CCSD(T)": 9.3}, {"member": "e⁻ + SnH3Et → SnH3⁺ + C2H5 + 2 e⁻", "ωB97M-V": 10.28, "PBE0-D3(BJ)": 10.26, "r²SCAN-D4": 10.19, "B2GP-PLYP-D3(BJ)": 10.28, "CCSD(T)": 10.39}], "agreement": {"margin": 0.05, "all methods": {"on_each_member's_sign": {"agree": 4, "disagree": 0}, "on_each_pair's_order": {"agree": 4, "disagree": 0, "too_close_to_tell": 2}}, "PBE0-D3(BJ) against ωB97M-V": {"on_each_member's_sign": {"agree": 4, "disagree": 0}, "on_each_pair's_order": {"agree": 6, "disagree": 0}, "mean_difference": 0.03, "mean_absolute_difference_as_percent_of_the_mean_size": 0.4, "mean_absolute_difference_in_changes_between_members_as_percent_of_their_mean_size": 8.1}, "r²SCAN-D4 against ωB97M-V": {"on_each_member's_sign": {"agree": 4, "disagree": 0}, "on_each_pair's_order": {"agree": 5, "disagree": 0, "too_close_to_tell": 1}, "mean_difference": 0.0025, "mean_absolute_difference_as_percent_of_the_mean_size": 0.6, "mean_absolute_difference_in_changes_between_members_as_percent_of_their_mean_size": 13.7}, "B2GP-PLYP-D3(BJ) against ωB97M-V": {"on_each_member's_sign": {"agree": 4, "disagree": 0}, "on_each_pair's_order": {"agree": 5, "disagree": 0, "too_close_to_tell": 1}, "mean_difference": -0.03, "mean_absolute_difference_as_percent_of_the_mean_size": 0.4, "mean_absolute_difference_in_changes_between_members_as_percent_of_their_mean_size": 10.8}, "CCSD(T) against ωB97M-V": {"on_each_member's_sign": {"agree": 4, "disagree": 0}, "on_each_pair's_order": {"agree": 6, "disagree": 0}, "mean_difference": 0.0775, "mean_absolute_difference_as_percent_of_the_mean_size": 0.8, "mean_absolute_difference_in_changes_between_members_as_percent_of_their_mean_size": 6.2}}}, {"quantity": "the threshold at 0 K of dissociative attachment, with the electron on what remains, in eV", "methods_and_checks": ["A threshold is the least energy that an electron has to bring for the parts at rest, with no barrier or resonance calculated, and a negative one means that the step gives out energy. Single points in PySCF, in a triple-zeta basis with diffuse functions (quadruple zeta for CCSD(T)), on ωB97X-D3(BJ) structures, with a shared spin–orbit shift and, unless the value is vertical, zero-point energy. A member may never have been made. Each ion has the lowest form that any start reached. Other isomers weren't searched for, and may lie lower. Thresholds of attachment aren't checked against measurements."], "members": [{"member": "e⁻ + SnEt → Sn⁻ + C2H5", "ωB97M-V": 0.93, "PBE0-D3(BJ)": 0.75, "r²SCAN-D4": 0.52, "B2GP-PLYP-D3(BJ)": 0.91, "CCSD(T)": 0.8}, {"member": "e⁻ + SnHEt → SnH⁻ + C2H5", "ωB97M-V": 1.02, "PBE0-D3(BJ)": 0.83, "r²SCAN-D4": 0.57, "B2GP-PLYP-D3(BJ)": 1.02, "CCSD(T)": 0.96}, {"member": "e⁻ + SnH2Et → SnH2⁻ + C2H5", "ωB97M-V": 0.41, "PBE0-D3(BJ)": 0.33, "r²SCAN-D4": 0.16, "B2GP-PLYP-D3(BJ)": 0.41, "CCSD(T)": 0.38}, {"member": "e⁻ + SnH3Et → SnH3⁻ + C2H5", "ωB97M-V": 0.86, "PBE0-D3(BJ)": 0.8, "r²SCAN-D4": 0.6, "B2GP-PLYP-D3(BJ)": 0.9, "CCSD(T)": 0.88}], "agreement": {"margin": 0.05, "all methods": {"on_each_member's_sign": {"agree": 4, "disagree": 0}, "on_each_pair's_order": {"agree": 3, "disagree": 1, "too_close_to_tell": 2}}, "PBE0-D3(BJ) against ωB97M-V": {"on_each_member's_sign": {"agree": 4, "disagree": 0}, "on_each_pair's_order": {"agree": 4, "disagree": 0, "too_close_to_tell": 2}, "mean_difference": -0.128, "mean_absolute_difference_as_percent_of_the_mean_size": 15.8, "mean_absolute_difference_in_changes_between_members_as_percent_of_their_mean_size": 25.8}, "r²SCAN-D4 against ωB97M-V": {"on_each_member's_sign": {"agree": 4, "disagree": 0}, "on_each_pair's_order": {"agree": 3, "disagree": 1, "too_close_to_tell": 2}, "mean_difference": -0.343, "mean_absolute_difference_as_percent_of_the_mean_size": 42.5, "mean_absolute_difference_in_changes_between_members_as_percent_of_their_mean_size": 39.5}, "B2GP-PLYP-D3(BJ) against ωB97M-V": {"on_each_member's_sign": {"agree": 4, "disagree": 0}, "on_each_pair's_order": {"agree": 5, "disagree": 0, "too_close_to_tell": 1}, "mean_difference": 0.005, "mean_absolute_difference_as_percent_of_the_mean_size": 1.9, "mean_absolute_difference_in_changes_between_members_as_percent_of_their_mean_size": 9.5}, "CCSD(T) against ωB97M-V": {"on_each_member's_sign": {"agree": 4, "disagree": 0}, "on_each_pair's_order": {"agree": 5, "disagree": 1}, "mean_difference": -0.05, "mean_absolute_difference_as_percent_of_the_mean_size": 7.5, "mean_absolute_difference_in_changes_between_members_as_percent_of_their_mean_size": 25.3}}}]}